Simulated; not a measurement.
{"formula": "Rb5PdPoO2", "space_group": "P4/mmm", "property": "effective masses", "method": {"name": "r²SCAN+rVV10 without spin–orbit coupling or phonons, as the bare bands' conductivity masses, averaged over each edge's carriers at 300 K", "program": "The DFT code and BoltzTraP2 26.3.1"}, "notes": ["A carrier's mass is the harmonic mean over directions.", "The distance to the next band is the least at one k-point, among the states within 0.1 eV of the edge.", "The masses are averaged over magnetic domains.", "Spin–orbit coupling on its heavy atoms can change the masses markedly.", "The moments are held in their order, which a real crystal may have lost at 300 K. Another order, even of nearly the same energy, can halve or double a heavy mass.", "Values are capped at 50 mₑ. A heavier mass is only rough, and the interpolation's noise can make it far too light.", "The remaining notes are on the crystal's structure and ground state.", "Nearly all the compounds of Po from which the hull is built are copies of like elements' compounds, so a missing competing phase is likelier than usual.", "Without spin–orbit coupling, the gap in r²SCAN+rVV10 of a compound of Pb, Bi or Po can be far wider than the real one, as it is in PbTe and Bi₂Te₃.", "r²SCAN+rVV10 can choose the wrong magnetic order, or give one to a crystal that really has none."], "caution": "Some of these results are doubtful; see the notes after them.", "values": {"electron_mass_mₑ": 40, "electron_masses_by_direction_mₑ": {"in the ab plane": 27, "along c": "over 50"}, "electron_density_of_states_mass_mₑ": 13, "effective_density_of_conduction_states_at_300_K_per_cm3": 1.2e+21, "distance_to_the_next_conduction_band_of_its_spin_eV": 0.54, "hole_mass_mₑ": 6.0, "hole_masses_by_direction_mₑ": {"in the ab plane": 4.0, "along c": "over 50"}, "hole_density_of_states_mass_mₑ": 6.9, "effective_density_of_valence_states_at_300_K_per_cm3": 4.6e+20, "distance_to_the_next_valence_band_of_its_spin_eV": 0.28}, "structure": {"cell": {"a": 5.642, "c": 9.46}, "sites": [["Rb", "1a", 0, 0, 0], ["Rb", "4i", 0, 0.5, 0.2735], ["Pd", "1b", 0, 0, 0.5], ["Po", "1c", 0.5, 0.5, 0], ["O", "2g", 0, 0, 0.2955]], "relaxed_in": "r²SCAN+rVV10", "starting_structure": "a guess, made by putting other elements into another crystal's structure, with its cell estimated from like compounds, by learned potentials and a fit to DFT's volumes"}, "ground_state": {"method": "r²SCAN+rVV10", "program": "dft", "energy_above_hull_meV_per_atom": 15, "magnetic_order": "antiferromagnetic"}, "notes_on_the_results": {"notes": ["Electrons: 26.9 mₑ in the ab plane and 810 along c, with a harmonic mean of 39.6. Their density-of-states mass, with all bands and valleys, is 13.2 mₑ. At the edge's own wavevector, the next band of its spin lies 1.04 eV higher. Among the states within 0.1 eV of the edge, that vertical distance falls to about 0.54 eV.", "Holes: 4.00 mₑ in the ab plane and 390 along c, with a harmonic mean of 5.97. Their density-of-states mass, with all bands and valleys, is 6.92 mₑ. At the edge's own wavevector, the next band of its spin lies 0.29 eV lower. Among the states within 0.1 eV of the edge, that vertical distance falls to about 0.28 eV.", "The gap of these bands, 0.26 eV, is well under HSE06's, 1.74, but HSE06 can overstate the gaps of such compounds, so either may be the nearer.", "The real crystal may be a metal, without these band edges.", "The magnetic cell is twice as large as the crystal's primitive cell. That folds the bands, so the next band can be the same one, brought from another wavevector.", "The remaining notes are on the crystal's structure and ground state.", "In its magnetic order, a distortion strains the crystal by up to 0.4% and shifts atoms by up to 0.04 Å, which is averaged out in the structure that is given."], "on_the_method": {"known_error": "We have no test on magnets or on bands as narrow as its electrons' and holes', whose masses depend strongly on the functional, and whose real carriers often hop as small polarons."}}, "run_times": {"this_property": ["r²SCAN+rVV10 single point with band energies, 4 runs (18 atoms, 64 k-points, spin-polarised): from 74 s (bands at 24 k-points) to 4.3 min (bands at 320 k-points) on 16 vCPUs (Intel Xeon), summing to 10 min.", "BoltzTraP2, band interpolation and Boltzmann transport (18 atoms, 6 bands, 66 irreducible k-points): 3 s on 4 vCPUs (AMD EPYC).", "Together these used 2.8 vCPU-hours."]}}